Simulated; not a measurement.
{"formula": "SiSeS", "space_group": "Cmmm", "property": "point defect", "of": {"defect": "F on Se's site"}, "method": {"name": "HSE06 supercell at one k-point, with the atoms held where r²SCAN+rVV10 left them after a search in PBEsol, and corrected for its size", "program": "VASP 6.6.1, with our DFT code for the band gap and the permittivities, and pydefect 0.10.1 for the correction"}, "notes": ["Charges from +1 to −1 were calculated, in a supercell of 48 atoms whose images lie 11.0 Å apart. There, at one mean-value k-point, away from Γ, VASP relaxed eleven defect structures with PBEsol, and then, with r²SCAN+rVV10, the best at each charge that the defect held. A relaxation stops, often at its first step in the second functional, once it is predicted to gain under 4 meV more in the first or 8 meV in the second, and that gain is counted. One that runs out of steps may have up to 50 meV left. The size correction (after Kumagai and Oba) uses a static permittivity of 3.8 to 8.2 by axis.", "Only the nearest neighbours are listed, so longer bonds may be left out.", "The remaining notes are on the crystal's structure and ground state.", "The gap in r²SCAN+rVV10 is typically 20 to 30% too narrow, by our tests."], "caution": "Some of these results are doubtful; see the notes after them.", "values": {"host_band_gap_eV": 3.04, "stable_charges": [1, 0, -1], "transition_levels": [{"charges": "+1/0", "above_valence_band_eV": 1.27, "below_conduction_band_eV": 1.77}, {"charges": "0/-1", "above_valence_band_eV": 2.18, "below_conduction_band_eV": 0.86}]}, "structure": {"cell": {"a": 9.968, "b": 8.499, "c": 3.508}, "sites": [["Si", "4g", 0.139, 0, 0], ["Se", "4h", 0.2869, 0, 0.5], ["S", "4i", 0, 0.1907, 0]], "relaxed_in": "r²SCAN+rVV10", "starting_structure": "a calculated one from the Alexandria database"}, "ground_state": {"method": "r²SCAN+rVV10", "program": "our DFT code", "energy_above_hull_meV_per_atom": 16, "magnetic_order": "none"}, "notes_on_the_results": {"notes": ["VASP then ran HSE06 on three of the defect's structures and on the perfect cell, with the atoms held. Those are the states that were stable in r²SCAN or might become so, and the hybrid hasn't tested any other charge. The valence-band top is the perfect cell's highest level, moved by r²SCAN's step from its k-point to the true top, and the gap of 3.0 eV is HSE06's by our DFT code.", "As the Fermi level rises through the gap, the defect's charge goes from +1 to 0, then −1. (+1/0) lies 1.27 eV above the valence-band top and 1.77 eV below the conduction-band bottom. (0/−1) lies 2.18 eV above the valence-band top and 0.86 eV below the conduction-band bottom.", "Counting from the valence-band top, the study from r²SCAN+rVV10's energies, in the same gap, has (+1/0) at 1.15 eV; (0/−1) at 2.15 eV.", "At a charge of +1, it has 1 Si at 1.63 Å, where Se had 2 Si at 2.29 Å (of which 1 Si is now 2.94 Å away), and lies 0.7 Å off the site. At a charge of 0, with one unpaired electron and 52% of the atoms' spin on one Si, it has 1 Si at 1.62 Å, where Se had 2 Si at 2.29 Å (of which 1 Si is now 2.89 Å away), and lies 0.9 Å off the site. At a charge of −1, it has 1 Si at 1.61 Å, where Se had 2 Si at 2.29 Å (of which 1 Si is now 2.89 Å away), and lies 1.2 Å off the site, and one Si atom has moved 0.7 Å off its site.", "HSE06 often makes so wide a gap too narrow, by a few tenths of an eV or, in the widest, by over 2 eV, so levels may lie further from one edge or both than is given, and one just inside the true gap may be missed."], "on_the_method": {"known_error": "Twenty donors' levels were 0.13 eV from measured ones on average, but the eight deeper than 0.1 eV were 0.3 off and the worst 1.2."}}, "run_times": {"this_property": ["Our DFT code, r²SCAN single point, 2 runs (6 atoms): 6 s (64 k-points) and 10 s (288 k-points) on 4 vCPUs (AMD EPYC).", "Our DFT code, r²SCAN single point with band energies, 2 runs (6 atoms, 64 k-points): 6 s (bands at 11 k-points) and 10 s (bands at 95 k-points) on 4 vCPUs (AMD EPYC).", "Our DFT code, HSE06 single point with band energies (6 atoms, 64 k-points, bands at 2 k-points): 22 s on 16 vCPUs (Intel Xeon).", "Our DFT code, r²SCAN single point with band energies (6 atoms, 128 k-points, bands at 4 k-points): 6 s on 4 vCPUs (Intel Xeon).", "Our DFT code, r²SCAN DFPT Γ-point phonons, permittivity and Born charges with their ground state (6 atoms, 96 k-points, 324-point k-mesh for the density and further k-points of its own for the field's response): 41 s on 16 vCPUs (Intel Xeon).", "pydefect, finite-size charge corrections, 11 runs: 2 s each on 4 vCPUs (AMD EPYC), summing to 22 s.", "Its runs, timed or not, include those on the perfect crystal, and the semilocal search for the defect's structures."]}}